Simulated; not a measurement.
{"formula": "Ra2CeO4", "space_group": "Pbam", "property": "electric field gradients and quadrupole couplings", "method": {"name": "r²SCAN", "program": "dft", "known_error": "In our tests on 74 crystals, 83 quadrupole couplings of various elements lay typically 10% from the measured ones, and within 25% four times in five, though small ones can be far off."}, "notes": ["The gradients are for atoms at rest. Vzz is the tensor's principal value of largest size. A coupling is the size of eQVzz/h, for the isotope's tabulated quadrupole moment Q (Stone, IAEA, INDC(NDS)-0833, 2021). A site's number counts its element's sites in the structure's order.", "Spin–orbit coupling is left out, which can move the gradients at and beside Ce. In our tests it moved some heavy elements' by next to nothing, and Bi's in Bi₂Se₃ by over half.", "We haven't compared a gradient at Ra with measurement, so the known error doesn't cover it.", "The remaining notes are on the crystal's structure and ground state.", "Nearly all the compounds of Ra from which the hull is built are copies of like elements' compounds, so a missing competing phase is likelier than usual.", "The gap in r²SCAN is typically 20 to 30% too narrow, by our tests.", "With spin–orbit coupling a gap in r²SCAN is usually too narrow, so it needn't be nearer the real one than the gap without."], "caution": "Some of these results are doubtful; see the notes after them.", "structure": {"cell": {"a": 6.659, "b": 11.092, "c": 3.739}, "sites": [["Ra", "4g", 0.0599, 0.3227, 0], ["Ce", "2b", 0, 0, 0.5], ["O", "4g", 0.2038, 0.046, 0], ["O", "4h", 0.1327, 0.8195, 0.5]], "relaxed_in": "r²SCAN", "starting_structure": "a guess, made by putting other elements into another crystal's structure, with its cell estimated from like compounds, by learned potentials and a fit to DFT's volumes"}, "values": {"sites": {"Ra": {"Vzz_1e21_V_per_m2": -33.5, "asymmetry": 0.22}, "Ce": {"Vzz_1e21_V_per_m2": 23.8, "asymmetry": 0.18}, "O1": {"Vzz_1e21_V_per_m2": 0.7, "asymmetry": 0.8, "Vzz_axis": "along c", "isotope": "17O", "quadrupole_coupling_size_MHz": 0.436, "highest_NQR_line_MHz": 0.119}, "O2": {"Vzz_1e21_V_per_m2": -0.91, "asymmetry": 0.84, "Vzz_axis": "along c", "isotope": "17O", "quadrupole_coupling_size_MHz": 0.563, "highest_NQR_line_MHz": 0.153}}}, "ground_state": {"method": "r²SCAN", "program": "dft", "energy_above_hull_meV_per_atom": 23, "magnetic_order": "none"}, "notes_on_the_results": {"notes": ["By Löwdin's projections, O1's p orbital along the axis of Vzz holds 1.61 electrons, and the two across it 1.64 each on average; O2's p orbital along the axis of Vzz holds 1.66 electrons, and the two across it 1.62 each on average. These counts move charge from anions to cations, so they compare only between sites with like neighbours, and to about 0.03 electron. In our tests an imbalance of under 0.2 electron followed the gradient poorly.", "Where the asymmetry is near 1, Vzz's sign and axis say little."]}, "run_times": {"this_property": ["r²SCAN single point with electric field gradients (14 atoms, 150 k-points): 61 s on 4 vCPUs (Intel Xeon).", "r²SCAN single point (14 atoms, 150 k-points): 2.0 min on 4 vCPUs (Intel Xeon).", "Together these used 12 vCPU-minutes."]}}